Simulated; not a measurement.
{"formula": "Cs2AgVS4", "space_group": "Fddd", "property": "relaxed structure and ground state", "method": {"name": "BLYP", "program": "dft", "in_general": "The crystal is relaxed with density functional theory in a plane-wave PAW code, using BLYP, a GGA functional, with spin. DFT starts from a learned potential's guess (PET-MAD or PET-OMat) where that lies near the starting structure, and from the starting structure too where the guess goes far. A few collinear magnetic orders are tried wherever a moment survives, and the relaxation keeps the starting symmetry unless such an order lowers it. All this is at 0 K, for perfectly ordered crystals, without zero-point energy, spin–orbit coupling, a Hubbard U or long-range dispersion forces."}, "values": {"volume_Å3_per_atom": 35.86, "density_g_per_cm3": 3.2, "formation_energy_eV_per_atom": -1.105, "band_gap_eV": 1.32, "least_direct_gap_eV": 1.51, "magnetic_order": "none"}, "structure": {"origin_choice": 2, "cell": {"a": 6.033, "b": 14.815, "c": 25.674}, "sites": [["Cs", "16g", 0.125, 0.125, 0.4485], ["Ag", "8a", 0.125, 0.125, 0.125], ["V", "8b", 0.125, 0.125, 0.625], ["S", "32h", 0.0739, 0.2861, 0.9255]], "relaxed_in": "BLYP", "starting_structure": "a measured one from the Crystallography Open Database", "before_relaxation": {"space_group": "Fddd", "origin_choice": 2, "cell": {"a": 5.846, "b": 13.943, "c": 24.241}, "sites": [["Cs", "16g", 0.125, 0.125, 0.446], ["Ag", "8a", 0.125, 0.125, 0.125], ["V", "8b", 0.125, 0.125, 0.625], ["S", "32h", 0.0788, 0.2821, 0.9278]]}}, "measured": ["Measured at an unlisted temperature: a = 5.846 Å, b = 13.943 Å and c = 24.241 Å (Tillinski et al., Zeitschrift für anorganische und allgemeine Chemie, 1998; COD 1509287). The relaxed volume is 16.1% larger. In the measured cell, the relaxed fractional coordinates put every atom within 0.09 Å of its measured place."], "notes_on_the_results": {"notes": ["Relaxed Cs₂AgVS₄: space group Fddd, 16 atoms in the primitive cell, 35.86 Å³ per atom, 3.20 g/cm³", "Neighbours: Cs has 8 S at 3.66 to 4.14 Å. Ag has 4 S at 2.59 Å and 2 V at 3.02 Å [AgS₄ tetrahedron, angles 91 to 120°]. V has 4 S at 2.20 Å and 2 Ag at 3.02 Å [VS₄ tetrahedron, angles 107 to 114°]. S has 1 V at 2.20 Å, 1 Ag at 2.59 Å (V–S–Ag 78°) and 4 Cs at 3.66 to 4.14 Å.", "Formation energy: −1.105 eV per atom, from bcc Cs (space group Im-3m), fcc Ag (space group Fm-3m), bcc V (space group Im-3m) and orthorhombic S₈ (space group Fddd).", "Magnetism: no moments survive from a start with parallel spins.", "Band gap (BLYP): 1.32 eV, indirect, from a point near k = (0.51, 0, 0.05) to Γ. The least direct gap is 1.51 eV, at a point near k = (0.49, 0, 0.05). Here k is in the reciprocal axes of the conventional cell."]}, "run_times": {"this_calculation": ["BLYP single point (16 atoms, 20 k-points, spin-polarised): 20 s on 4 vCPUs (AMD EPYC).", "BLYP relaxation, 2 runs (16 atoms, 20 k-points): 29 s (6 steps) and 32 s (5 steps) on 4 vCPUs (AMD EPYC).", "BLYP relaxation (16 atoms, 80 k-points, 2 steps): 6 s on 16 vCPUs (AMD EPYC).", "BLYP single point with band energies, 2 runs (16 atoms, 20 k-points): 9 s (bands at 60 k-points) and 13 s (bands at 46 k-points) on 16 vCPUs (AMD EPYC).", "BLYP single point with band energies (16 atoms, 20 k-points, bands at 29 k-points): 18 s on 4 vCPUs (AMD EPYC).", "Together these used 14 vCPU-minutes."]}}